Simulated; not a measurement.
{"formula": "KNiAsF6", "space_group": "P3", "property": "magnetic ground state among collinear orders", "method": {"name": "r²SCAN+U (U = 2.4 eV on Ni)", "program": "dft", "known_error": "On oxides and halides with a U in our tests, it told rightly whether a magnet has a net moment or is an antiferromagnet in 158 of 184, missed measured ordered moments by 0.3 μB on average, and gave an order to 10 of 11 that really have none. Its competing phases and elements may have used any of our builds. Put on one zero, their energies agreed within 0.13 meV per atom in nine of ten, but about one magnetic run in fifty ended in another state."}, "notes": ["The moments are spins alone, and a site's is that within a sphere whose radius is about 0.4 of its atom's shortest bond.", "A label such as F1 counts that element's sites, in the structure's order.", "In our tests on five chlorides and bromides, the gap in r²SCAN with a U was up to 1.5 eV too narrow. We have tested no fluoride, whose gap may be several eV too narrow."], "caution": "Some of these results are doubtful; see the notes after them.", "values": {"magnetic_order": "ferromagnetic", "kind_of_order_is_decided_in_this_method": false, "net_moment_μB_per_formula_unit": 2.0, "magnetisation_T": 0.17, "site_moments_μB": {"Ni": 1.72, "F1": 0.04}, "list_of_orders": [{"order": "spins opposed in none of the Ni–Ni pairs at 5.31 Å and 2/3 at 5.52 Å", "energy_meV_per_magnetic_atom": -0.1}, {"order": "spins opposed in all of the Ni–Ni pairs at 5.31 Å and 2/3 at 5.52 Å", "energy_meV_per_magnetic_atom": -0.1}, {"order": "spins opposed in all of the Ni–Ni pairs at 5.31 Å and none at 5.52 Å", "energy_meV_per_magnetic_atom": 0.0}, {"order": "parallel spins", "energy_meV_per_magnetic_atom": 0}]}, "structure": {"cell": {"a": 5.524, "c": 5.307}, "sites": [["K", "1a", 0, 0, 0], ["Ni", "1b", "1/3", "2/3", 0.4709], ["As", "1c", "2/3", "1/3", 0.4919], ["F", "3d", 0.0481, 0.3434, 0.6494], ["F", "3d", 0.4337, 0.3963, 0.2695]], "relaxed_in": "r²SCAN+U (U = 2.4 eV on Ni)", "starting_structure": "a calculated one from the Alexandria database"}, "ground_state": {"method": "r²SCAN+U", "program": "dft", "energy_above_hull_meV_per_atom": 139}, "notes_on_the_results": {"notes": ["By their coarse meshes of k-points, the list's energies can be several meV off.", "The lowest orders that were compared lie within 1 meV per magnetic atom of each other, so in this method the crystal would order only below about 10 K, if at all, unless other pairs of spins couple more strongly.", "The magnetic order is undecided, since the lowest states are too close to rank with confidence. One of them has opposed spins and no net moment, and the values are for another.", "No state is clearly lower than this one, of those found from five collinear starts. The list's distances and energies, per Ni, are from rougher runs with fewer k-points, on the structure relaxed from parallel spins. With the full k-points, and relaxed only where that promised a gain, the best other state lies 0.1 meV per Ni lower. That is so slight that parallel spins are shown by convention. The gap depends on the order: in r²SCAN+U and on the same k-points, another state, with opposed spins and no net moment, has a gap that is 0.09 eV wider. The list leaves out the state without moments, which lies at +3037."]}}